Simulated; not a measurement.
{"formula": "Mn3SbO8", "space_group": "P6_3mc", "property": "band gap", "method": {"name": "HSE06, without phonons or spin–orbit coupling", "program": "dft", "known_error": "In our tests HSE06 and r²SCAN disagreed on which magnets are half-metals, as on Co₂MnSi and Co₂FeSi, and we have no test of one spin's gap against measurement."}, "notes": ["HSE06 exaggerates a metal's splitting of the spins, and can make a half-metal of one that really has no such gap, or no moments.", "The calculation keeps the crystal's symmetry, so it could miss a gap that needs orbitals or charges to order, or atoms to pair.", "The remaining notes are on the crystal's structure and ground state.", "r²SCAN+U can choose the wrong magnetic order, or give one to a crystal that really has none."], "caution": "The crystal's structure or ground state is in some doubt; see the notes after the results.", "structure": {"cell": {"a": 5.798, "c": 9.207}, "sites": [["Mn", "6c", 0.1676, 0.8324, 0], ["Sb", "2b", "1/3", "2/3", 0.277], ["O", "2a", 0, 0, 0.0951], ["O", "2b", "1/3", "2/3", 0.8999], ["O", "6c", 0.1664, 0.8336, 0.3888], ["O", "6c", 0.4814, 0.5186, 0.1269]], "relaxed_in": "r²SCAN+U (U = 1.7 eV on Mn)", "starting_structure": "a calculated one from the Alexandria database"}, "values": {"band_gap_eV": 0.0, "gap_of_one_spin_eV": 4.61, "sizes_of_the_largest_moments_within_atomic_spheres_μB": {"Mn": 2.97}}, "ground_state": {"method": "r²SCAN+U", "program": "dft", "energy_above_hull_meV_per_atom": 95, "band_gap_eV": 0.0, "band_gap_with_spin_orbit_eV": 0.0, "magnetic_order": "ferromagnetic"}, "notes_on_the_results": {"notes": ["It is a half-metal in HSE06: the minority spin has a gap of 4.61 eV, with the Fermi level about 3.0 eV above the gap's lower edge.", "In r²SCAN+U it is a half-metal too.", "The remaining notes are on the crystal's structure and ground state.", "The ground state's Fermi level lies about 0.5 eV above a gap of about 1.4 eV, with 2 electrons between them for every 24 atoms.", "The crystal comes out as a metal with its U, which suits insulators: a U favours moments, and an order of charges or orbitals that would open a gap can be missed."]}, "run_times": {"this_property": ["HSE06 single point with band energies (24 atoms, 75 k-points, bands at 7 k-points, spin-polarised): 3.3 min on 16 vCPUs (AMD EPYC).", "HSE06 single point with band energies (24 atoms, 75 k-points, bands at 7 k-points, spin-polarised): 1.9 min on 32 vCPUs (AMD EPYC).", "PBEsol+U single point, 2 runs (24 atoms, 18 k-points, spin-polarised): 11 to 13 s each on 4 vCPUs (AMD EPYC).", "PBEsol+U search for the lowest filling of the orbitals (24 atoms, 18 k-points, spin-polarised, light settings): 19 s on 4 vCPUs (AMD EPYC).", "Together these used 2.0 vCPU-hours."]}}